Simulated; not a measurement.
{"formula": "MgAlGe", "space_group": "Pnma", "property": "Bader charges", "method": {"name": "r²SCAN, with Bader's analysis of the density", "program": "our DFT code", "known_error": "In our tests on over 100 crystals, our DFT code's and VASP's mean charges of an element differed by 0.01 e in the median, and by about 0.3 e at most, in perchlorates, where our DFT code's match a calculation with all the electrons."}, "notes": ["A Bader charge is not an oxidation state: in a salt it's usually smaller, and in an alloy it also counts how the atoms share the space.", "Our own script averages the atoms' charges, and gives any maximum of the density on a bond between two like atoms of a non-metal or metalloid to those atoms.", "Electrons between the atoms, as in an electride, count as an atom's unless the density has a maximum there."], "values": {"mean_charges_e": {"Mg": 1.56, "Al": 1.06, "Ge": -2.63}, "mean_basin_volumes_Å3": {"Mg": 6.8, "Al": 13.2, "Ge": 35.1}}, "structure": {"cell": {"a": 6.655, "b": 4.029, "c": 8.223}, "sites": [["Mg", "4c", 0.0435, 0.25, 0.1779], ["Al", "4c", 0.1357, 0.25, 0.5694], ["Ge", "4c", 0.251, 0.25, 0.8805]], "relaxed_in": "r²SCAN", "starting_structure": "a calculated one from the Alexandria database"}, "ground_state": {"method": "r²SCAN", "program": "our DFT code", "energy_above_hull_meV_per_atom": 110, "magnetic_order": "none"}, "run_times": {"this_property": ["Our DFT code, r²SCAN single point with Bader charges (12 atoms, 400 k-points): 31 s on 4 vCPUs (AMD EPYC)."]}}